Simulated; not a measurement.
{"formula": "CuSnF5", "space_group": "C2/c", "property": "elastic stiffness", "method": {"name": "r²SCAN, from the stresses under small strains with the atoms relaxed, at 0 K", "program": "dft", "known_error": "In our tests of r²SCAN on semiconductors and insulators without moments, the bulk modulus was typically 6% from the measured one (167 crystals), and the shear modulus 4%, mostly too high (57). The strained cells have tetrahedra with Blöchl's correction."}, "notes": ["The values leave out spin–orbit coupling.", "The remaining notes are on the crystal's structure and ground state.", "r²SCAN puts Cu's and Ag's filled d levels too high, so such a compound's gap is typically 1 to 2 eV too narrow, and can close."], "caution": "Some of these results are doubtful; see the notes after them.", "structure": {"cell": {"a": 8.682, "b": 6.69, "c": 8.032, "beta": 117.47}, "sites": [["Cu", "4e", 0, 0.503, 0.25], ["Sn", "4a", 0, 0, 0], ["F", "4e", 0, 0.9272, 0.25], ["F", "8f", 0.0408, 0.2813, 0.4671], ["F", "8f", 0.2479, 0.4447, 0.8627]], "relaxed_in": "r²SCAN", "starting_structure": "a calculated one from the Alexandria database"}, "values": {"bulk_modulus_GPa": null, "shear_modulus_GPa": null, "young_modulus_GPa": null, "poisson_ratio": null, "elastically_stable": null, "elastic_constants_GPa": null, "density_g_per_cm3": 4.45}, "ground_state": {"method": "r²SCAN", "program": "dft", "energy_above_hull_meV_per_atom": 95, "magnetic_order": "none"}, "notes_on_the_results": {"notes": ["A strain of about 2% moves atoms by up to 0.74 Å, too far for the stresses to be taken as linear in it, so there are no reliable elastic constants. The crystal is very soft along that motion, or unstable. Atoms of the site F3, counting that element's sites in the structure's order, move furthest, one of them roughly along b, under the strain ε₅ = −3%, ε₆ = +3% (x along a and y in the plane of a and b).", "A linear fit to the stresses all the same gives, in GPa, C₁₁ = 69.8, C₁₂ = 14.7, C₁₃ = 28.4, C₂₂ = 32.2, C₂₃ = 17.6, C₃₃ = 73.3, C₄₄ = −2.5, C₅₅ = 18.0, C₆₆ = −0.3, C₁₅ = 8.3, C₂₅ = −2.2, C₃₅ = −16.8, C₄₆ = 0.7 (atoms relaxed under strains of about 2%, x along a and y in the plane of a and b). By those the crystal would be mechanically unstable, but such a fit can't show that it is. These numbers may be far off, and don't count as results."]}, "run_times": {"this_property": ["r²SCAN relaxation in a fixed cell for the elastic constants, 8 runs (14 atoms, 12×12×12 k-mesh): from 54 s (7 steps) to 5.2 min (20 steps) on 16 vCPUs (AMD EPYC), summing to 14 min."]}}